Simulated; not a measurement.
{"material": "Ni(001) on Sc₂Si₂O₇(110) (thortveitite structure)", "family": "metal films on oxides and halides", "design": {"metal": "Ni(001)", "substrate": "Sc2Si2O7(110)"}, "interface": "Ni(001) on Sc₂Si₂O₇(110) (thortveitite structure)", "metal_structure": "fcc", "model": "A clean film on a clean face, at 0 K. It is strained to a common cell with at least six of its atoms to a layer, and never to a smaller one or a multiple of that, even where the two lattices match, so it usually meets the face at many different sites. The work of adhesion is the work to part them, or twice the metal's surface energy if that is less. The contact angle follows from it by the Young–Dupré equation.", "method": "r²SCAN+rVV10 with PAW at 450 eV, in the DFT code. The learned potential PET-MAD searched for the face's reconstruction and the film's placing, and DFT relaxed the lowest that it found, with the ceramic's lower half held and the film's outer layers rigid. There is no dipole correction. Each material's crystal and surface energy, and an insulator's band edges, were calculated once beforehand, and aren't among this design's timed runs.", "check_against_measurements": {"summary": "The work of adhesion was compared with published wetting, mostly read at second hand (Harding 1970, Ogino 1973, Li 1992, Gladkikh 2015, and others). Nearly all is of liquid drops, whose works were divided by 0.78, the median ratio of the liquids' measured tensions to the calculated surface energies. On 46 pairs, changes were 0.73 J/m² off, against 0.84 for predicting none, but changes of substrate alone were no better than predicting none, and Fe, Co and Ni on silica came out about 1 J/m² too low. So the least change is supported only for a change of metal. A single contact angle, fitted to all pairs, does better, at 0.60. Pairs that reacted in the laboratory were left out, though some are allowed here, such as Ti on MgO. The angle was not scored, and the height and the barrier are unchecked. Three pairs that were found later, on Y₂O₃ and BaTiO₃, were missed by 0.4 to 0.6 J/m², and leave those figures nearly as they are. Only 16 of the listed crystals were compared, so the rest are unchecked, as are films of Sb, Bi and compounds.", "properties": {"work of adhesion": {"bar": "missed, with an error in a change of 0.73 J/m² where at most 0.45 was allowed, and 73% of signs right where 80% were needed", "least_change_taken_as_resolved": "0.8 J/m²"}}, "failed": {"a work of adhesion's change between two substrates": "an error in a change of 0.68 J/m², against a bar of 0.45 and 0.60 for predicting no change"}}, "warnings": ["The pair was screened for reactions by a potential with no spin, which can miss this metal's."], "work_of_adhesion_J_per_m2": 1.26, "work_to_part_J_per_m2": 1.26, "work_to_part_before_sides_relax_J_per_m2": 1.63, "work_to_part_by_PET_MAD_J_per_m2": 0.88, "given_back_as_sides_relax_J_per_m2": {"film": 0.11, "ceramic": 0.26}, "contact_angle_degrees": 125, "metal_surface_energy_J_per_m2": 2.91, "ceramic_surface_energy_mean_of_both_faces_J_per_m2": 1.24, "first_layer_above_highest_ceramic_atom_angstrom": 1.72, "first_layer_to_nearest_ceramic_atom": {"Ni–O": {"least_angstrom": 1.97, "mean_angstrom": 2.37, "film_atoms": 12, "film_atoms_near_the_least": 7, "near_means_within_angstrom": 0.35}, "Ni–Sc": {"least_angstrom": 2.55, "mean_angstrom": 3.06, "film_atoms": 12, "film_atoms_near_the_least": 5, "near_means_within_angstrom": 0.35}, "Ni–Si": {"least_angstrom": 2.86, "mean_angstrom": 3.42, "film_atoms": 12, "film_atoms_near_the_least": 5, "near_means_within_angstrom": 0.35}}, "in_the_top_angstrom_of_a_cell_of_the_bare_face": "2 O, 1 Sc and 1 Si", "area_angstrom2": 74.3, "film_principal_strains": [0.0282, 0.0018], "angle_as_laid_between_film_shortest_in_plane_bond_and_face_shortest_repeat_degrees": 44.5, "k_mesh": [4, 3, 1], "electron_barrier_with_HSE06_edges_eV": 1.93, "ceramic_HSE06_gap_on_its_mesh_eV": 6.42, "barrier_range_over_the_middle_atoms_eV": 0.4, "barrier_definition": "The bulk's HSE06 conduction edge, lined up on the electrostatic potential at the slab's middle atoms, less the slab's r²SCAN+rVV10 Fermi level. The range is the span of those atoms' line-ups. That span is between single sites of a thin, relaxed slab, and isn't the mean's error. In 173 test designs the innermost atoms alone moved the mean by at most about 0.25 eV.", "bulk_HSE06_and_r2SCAN_edges_seconds_on_16_CPUs": 15, "crystals": ["Sc₂Si₂O₇ is indexed in C2/m, with a = 6.503 Å, b = 8.477 Å, c = 4.677 Å, β = 102.8°, as DFT relaxed it. It started from the Crystallography Open Database's entry 1528085, which PET-MAD relaxed first."], "structure_relaxed_by_PET_MAD": {"cell_angstrom": [[-5.395, 5.293, 0.0], [-8.635, -5.293, 0.0], [0.0, 0.0, 27.178]], "elements": ["O", "O", "O", "O", "O", "O", "Sc", "Sc", "Sc", "Si", "Si", "Si", "O", "O", "O", "O", "O", "O", "O", "O", "O", "Si", "Si", "Si", "Sc", "Sc", "Sc", "O", "O", "O", "O", "O", "O", "O", "O", "O", "O", "O", "O", "Sc", "Sc", "Sc", "Si", "Si", "Si", "O", "O", "O", "O", "O", "O", "O", "O", "O", "Si", "Si", "Si", "Sc", "Sc", "Sc", "O", "O", "O", "O", "O", "O", "Ni", "Ni", "Ni", "Ni", "Ni", "Ni", "Ni", "Ni", "Ni", "Ni", "Ni", "Ni", "Ni", "Ni", "Ni", "Ni", "Ni", "Ni", "Ni", "Ni", "Ni", "Ni", "Ni", "Ni", "Ni", "Ni", "Ni", "Ni", "Ni", "Ni", "Ni", "Ni", "Ni", "Ni", "Ni", "Ni", "Ni", "Ni", "Ni", "Ni", "Ni", "Ni", "Ni", "Ni", "Ni", "Ni", "Ni", "Ni"], "positions_angstrom": [[-7.572, 2.841, 5.71], [-2.895, 2.841, 5.71], [-6.854, -2.453, 5.71], [-4.588, 0.569, 5.5], [-8.546, -4.725, 5.5], [-9.265, 0.569, 5.5], [-1.323, -0.685, 6.15], [-10.676, -0.685, 6.15], [-6.0, -0.685, 6.15], [-8.347, 1.584, 6.372], [-3.671, 1.584, 6.372], [-7.629, -3.709, 6.372], [-7.261, 0.571, 7.137], [-2.584, 0.571, 7.137], [-11.938, 0.571, 7.137], [-9.28, 2.179, 7.575], [-4.604, 2.179, 7.575], [-8.562, -3.114, 7.575], [-6.113, 4.307, 8.031], [-10.071, -0.987, 8.031], [-5.395, -0.987, 8.031], [-5.221, 3.122, 8.72], [-9.18, -2.172, 8.72], [-4.503, -2.172, 8.72], [-6.827, 0.227, 9.165], [-2.15, 0.227, 9.165], [-11.504, 0.227, 9.165], [-3.306, -1.49, 9.593], [-4.024, 3.803, 9.593], [-7.982, -1.49, 9.593], [-6.17, 2.132, 9.595], [-10.129, -3.162, 9.595], [-5.452, -3.162, 9.595], [-8.228, 0.963, 10.61], [-3.51, 0.976, 10.642], [-7.499, -4.31, 10.616], [-6.423, 4.613, 10.724], [-10.419, -0.634, 10.785], [-5.712, -0.618, 10.805], [-7.544, 2.873, 11.055], [-11.539, -2.374, 11.122], [-6.854, -2.383, 11.067], [-4.392, -0.04, 11.563], [-13.826, 0.007, 11.529], [-9.136, -0.004, 11.556], [-3.495, -1.227, 12.238], [-4.307, 4.192, 12.338], [-8.269, -1.166, 12.293], [-4.856, 0.928, 12.781], [-9.141, -4.281, 12.579], [-9.688, 0.984, 12.718], [-6.972, 2.448, 13.067], [-11.05, -2.614, 13.183], [-6.367, -2.696, 13.061], [-5.902, 1.496, 13.857], [-10.027, -3.726, 13.806], [-10.66, 1.657, 13.807], [-2.763, -1.556, 14.155], [-12.264, -1.348, 14.324], [-7.61, -1.517, 14.225], [-9.755, 2.673, 14.692], [-5.081, 2.488, 14.887], [-8.981, -2.972, 14.788], [-6.606, 0.241, 14.612], [-2.184, 0.335, 14.506], [-11.426, 0.525, 14.669], [-11.372, 1.461, 16.531], [-13.068, 3.363, 16.741], [-14.736, 1.656, 16.584], [-16.469, -0.124, 16.418], [-18.234, -1.987, 16.492], [-14.859, 5.049, 16.696], [-16.606, 3.37, 16.727], [-18.277, 1.613, 16.515], [-20.062, -0.192, 16.471], [-13.03, -0.252, 16.708], [-20.153, 3.343, 16.45], [-21.851, 1.565, 16.632], [-9.557, 1.588, 18.253], [-11.299, 3.328, 18.23], [-13.037, 1.56, 18.296], [-14.801, -0.181, 18.222], [-16.468, -1.916, 18.182], [-13.117, 5.121, 18.292], [-14.85, 3.324, 18.322], [-16.574, 1.541, 18.238], [-18.272, -0.196, 18.152], [-16.646, 5.111, 18.305], [-18.392, 3.314, 18.281], [-20.062, 1.573, 18.226], [-11.298, 1.571, 19.944], [-13.096, 3.336, 19.944], [-14.806, 1.571, 19.944], [-16.515, -0.193, 19.944], [-18.224, -1.958, 19.944], [-14.895, 5.1, 19.944], [-16.604, 3.336, 19.944], [-18.313, 1.571, 19.944], [-20.022, -0.193, 19.944], [-13.007, -0.193, 19.944], [-20.111, 3.336, 19.944], [-21.821, 1.571, 19.944], [-9.544, 1.571, 21.678], [-11.343, 3.336, 21.678], [-13.052, 1.571, 21.678], [-14.761, -0.193, 21.678], [-16.47, -1.958, 21.678], [-13.141, 5.1, 21.678], [-14.85, 3.336, 21.678], [-16.559, 1.571, 21.678], [-18.268, -0.193, 21.678], [-16.648, 5.1, 21.678], [-18.358, 3.336, 21.678], [-20.067, 1.571, 21.678]]}, "structure_relaxed_by_DFT": {"cell_angstrom": [[-5.395, 5.293, 0.0], [-8.635, -5.293, 0.0], [0.0, 0.0, 27.178]], "elements": ["O", "O", "O", "O", "O", "O", "Sc", "Sc", "Sc", "Si", "Si", "Si", "O", "O", "O", "O", "O", "O", "O", "O", "O", "Si", "Si", "Si", "Sc", "Sc", "Sc", "O", "O", "O", "O", "O", "O", "O", "O", "O", "O", "O", "O", "Sc", "Sc", "Sc", "Si", "Si", "Si", "O", "O", "O", "O", "O", "O", "O", "O", "O", "Si", "Si", "Si", "Sc", "Sc", "Sc", "O", "O", "O", "O", "O", "O", "Ni", "Ni", "Ni", "Ni", "Ni", "Ni", "Ni", "Ni", "Ni", "Ni", "Ni", "Ni", "Ni", "Ni", "Ni", "Ni", "Ni", "Ni", "Ni", "Ni", "Ni", "Ni", "Ni", "Ni", "Ni", "Ni", "Ni", "Ni", "Ni", "Ni", "Ni", "Ni", "Ni", "Ni", "Ni", "Ni", "Ni", "Ni", "Ni", "Ni", "Ni", "Ni", "Ni", "Ni", "Ni", "Ni", "Ni", "Ni"], "positions_angstrom": [[-7.572, 2.841, 5.71], [-2.895, 2.841, 5.71], [-6.854, -2.453, 5.71], [-4.588, 0.569, 5.5], [-8.546, -4.725, 5.5], [-9.265, 0.569, 5.5], [-1.323, -0.685, 6.15], [-10.676, -0.685, 6.15], [-6.0, -0.685, 6.15], [-8.347, 1.584, 6.372], [-3.671, 1.584, 6.372], [-7.629, -3.709, 6.372], [-7.261, 0.571, 7.137], [-2.584, 0.571, 7.137], [-11.938, 0.571, 7.137], [-9.28, 2.179, 7.575], [-4.604, 2.179, 7.575], [-8.562, -3.114, 7.575], [-6.113, 4.307, 8.031], [-10.071, -0.987, 8.031], [-5.395, -0.987, 8.031], [-5.221, 3.122, 8.72], [-9.18, -2.172, 8.72], [-4.503, -2.172, 8.72], [-6.827, 0.227, 9.165], [-2.15, 0.227, 9.165], [-11.504, 0.227, 9.165], [-3.306, -1.49, 9.593], [-4.024, 3.803, 9.593], [-7.982, -1.49, 9.593], [-6.17, 2.132, 9.595], [-10.129, -3.162, 9.595], [-5.452, -3.162, 9.595], [-8.229, 0.967, 10.563], [-3.523, 0.984, 10.629], [-7.495, -4.306, 10.592], [-6.424, 4.614, 10.701], [-10.417, -0.64, 10.753], [-5.718, -0.62, 10.781], [-7.55, 2.874, 11.053], [-11.542, -2.367, 11.129], [-6.866, -2.375, 11.088], [-4.405, -0.036, 11.55], [-13.837, 0.024, 11.512], [-9.147, 0.019, 11.525], [-3.502, -1.222, 12.208], [-4.322, 4.218, 12.329], [-8.279, -1.122, 12.287], [-4.88, 0.906, 12.782], [-9.17, -4.217, 12.501], [-9.727, 1.071, 12.611], [-6.962, 2.488, 13.035], [-11.065, -2.583, 13.163], [-6.383, -2.639, 13.08], [-5.917, 1.524, 13.841], [-10.031, -3.698, 13.763], [-10.657, 1.692, 13.767], [-2.764, -1.519, 14.12], [-12.264, -1.327, 14.328], [-7.65, -1.468, 14.251], [-9.711, 2.659, 14.653], [-5.073, 2.496, 14.852], [-8.978, -2.968, 14.738], [-6.696, 0.339, 14.63], [-2.184, 0.365, 14.455], [-11.37, 0.53, 14.625], [-11.395, 1.512, 16.522], [-13.052, 3.352, 16.755], [-14.726, 1.63, 16.575], [-16.486, -0.152, 16.427], [-18.229, -1.953, 16.497], [-14.853, 5.026, 16.653], [-16.6, 3.36, 16.726], [-18.249, 1.6, 16.507], [-20.0, -0.243, 16.487], [-13.023, -0.24, 16.723], [-20.156, 3.364, 16.443], [-21.848, 1.554, 16.583], [-9.537, 1.572, 18.233], [-11.288, 3.316, 18.251], [-13.034, 1.556, 18.31], [-14.791, -0.193, 18.238], [-16.455, -1.949, 18.192], [-13.121, 5.127, 18.27], [-14.841, 3.327, 18.313], [-16.557, 1.544, 18.248], [-18.253, -0.191, 18.201], [-16.635, 5.11, 18.289], [-18.381, 3.305, 18.266], [-20.056, 1.565, 18.209], [-11.29, 1.566, 19.98], [-13.088, 3.331, 19.98], [-14.797, 1.566, 19.98], [-16.506, -0.198, 19.98], [-18.216, -1.962, 19.98], [-14.886, 5.095, 19.98], [-16.596, 3.331, 19.98], [-18.305, 1.566, 19.98], [-20.014, -0.198, 19.98], [-12.999, -0.198, 19.98], [-20.103, 3.331, 19.98], [-21.812, 1.566, 19.98], [-9.536, 1.566, 21.713], [-11.334, 3.331, 21.713], [-13.043, 1.566, 21.713], [-14.753, -0.198, 21.713], [-16.462, -1.962, 21.713], [-13.132, 5.095, 21.713], [-14.842, 3.331, 21.713], [-16.551, 1.566, 21.713], [-18.26, -0.198, 21.713], [-16.64, 5.095, 21.713], [-18.349, 3.331, 21.713], [-20.058, 1.566, 21.713]]}, "run_times": ["search of a film's placings with PET-MAD (114 atoms): 158 s on 16 vCPUs (AMD EPYC).", "r²SCAN+rVV10 relaxation of a slab (114 atoms): 484 s on 60 vCPUs (AMD EPYC).", "r²SCAN+rVV10 relaxation of a slab, 4 runs (48 to 66 atoms): 94 to 2,564 s each on 16 vCPUs (AMD EPYC, Intel Xeon).", "r²SCAN+rVV10 levels of a slab (114 atoms): 274 s on 60 vCPUs (Intel Xeon)."]}